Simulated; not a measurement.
{"material": "amorphous Si₅₁La₃₆Al₁₃ oxide", "nominal_atomic_percent": {"Al": 4.72, "La": 13.07, "O": 63.7, "Si": 18.51}, "how_its_cells_were_made": "The learned potential PET-MAD-S 1.6 cooled 6 melts of about 101 atoms (starting temperature 3900 to 4200 K) at 85 to 93 K/ps, with its pressure corrected to DFT's, to 45% of their starting temperature, and then to 300 K in a few ps. VASP, in r²SCAN+rVV10 without spin, then relaxed each glass's atoms and volume at 0 K. Springs kept the hot anions from pairing. So fast a quench leaves more disorder than a real glass has, and the composition may really crystallise or unmix.", "cell": "Number 5 of 6. One cell's values scatter about the glass's.", "atoms_in_the_cell": {"Al": 5, "La": 13, "O": 63, "Si": 18}, "structure": {"method": "A learned potential's quench, last relaxed in r²SCAN+rVV10 by our DFT code.", "cubic_cell_side_angstrom": 11.231, "positions_angstrom": {"Al": [[0.25, 7.71, 9.95], [2.8, 9.04, 8.86], [5.41, 10.71, 5.03], [6.26, 1.24, 7.33], [9.54, 9.45, 0.12]], "La": [[0.77, 2.76, 7.31], [8.83, 0.99, 4.64], [3.85, 3.08, 5.26], [10.56, 9.72, 7.84], [7.99, 6.28, 10.89], [7.32, 4.01, 2.51], [0.21, 3.43, 3.61], [1.79, 6.15, 6.15], [5.43, 7.5, 7.43], [0.54, 3.79, 10.98], [3.65, 8.74, 2.66], [3.99, 5.35, 0.98], [8.17, 5.02, 6.29]], "O": [[6.23, 5.47, 7.87], [4.16, 1.22, 10.54], [0.14, 6.68, 0.1], [4.98, 1.94, 1.72], [9.22, 0.7, 1.91], [0.71, 4.97, 1.95], [9.37, 9.57, 5.92], [2.04, 2.83, 9.27], [10.56, 5.51, 6.42], [2.26, 8.08, 4.71], [4.3, 5.91, 5.69], [0.05, 1.06, 5.15], [4.46, 4.6, 3.38], [5.34, 0.96, 5.9], [0.24, 6.98, 8.32], [6.72, 11.15, 1.6], [2.49, 2.26, 3.47], [1.58, 4.04, 5.28], [9.18, 4.09, 11.21], [7.1, 3.94, 9.74], [7.97, 0.84, 7.03], [9.91, 8.56, 9.89], [5.1, 10.01, 10.71], [4.88, 11.03, 3.38], [2.43, 1.37, 6.15], [2.2, 7.12, 1.8], [8.62, 8.11, 3.86], [10.88, 1.67, 0.02], [9.45, 2.91, 6.82], [0.46, 1.12, 2.4], [8.94, 5.92, 8.48], [7.43, 7.68, 6.2], [4.24, 9.56, 5.61], [6.49, 7.81, 9.85], [6.27, 5.15, 0.82], [2.81, 4.52, 7.55], [2.49, 5.25, 10.22], [2.81, 8.21, 7.26], [8.47, 10.75, 10.9], [3.5, 10.6, 8.7], [7.58, 2.04, 0.36], [6.79, 1.7, 3.53], [6.13, 3.0, 7.41], [8.66, 5.93, 2.23], [10.5, 0.76, 7.91], [2.85, 3.1, 0.74], [6.63, 5.21, 4.55], [10.86, 7.33, 2.65], [1.5, 10.16, 6.24], [4.57, 3.96, 9.43], [5.05, 7.22, 3.49], [11.12, 4.42, 8.79], [7.04, 10.03, 4.93], [10.93, 10.25, 0.84], [2.85, 0.47, 1.45], [1.23, 9.06, 9.51], [4.02, 7.96, 9.47], [2.07, 10.96, 3.92], [8.78, 2.08, 9.3], [4.75, 7.76, 0.77], [9.17, 3.17, 3.98], [5.9, 0.42, 8.77], [8.82, 8.26, 1.18]], "Si": [[2.04, 0.9, 2.78], [7.98, 0.52, 0.8], [5.95, 4.07, 8.62], [9.15, 1.66, 7.8], [4.66, 11.19, 9.65], [5.82, 0.84, 2.58], [2.96, 4.16, 9.13], [8.24, 3.03, 10.46], [10.74, 0.58, 1.16], [5.12, 5.82, 4.27], [9.22, 7.41, 2.53], [8.1, 8.81, 5.24], [2.72, 9.07, 5.87], [10.47, 5.7, 8.06], [3.68, 1.75, 0.73], [0.69, 6.57, 1.65], [5.16, 8.38, 10.58], [1.48, 0.34, 5.36]]}}, "density": {"method": "The volume that VASP's r²SCAN+rVV10 gave after the learned potential's quench.", "known_error": "It was 4% from the measured density (root mean square) in 45 oxide glasses and dense films.", "g_per_cm3": 4.05}, "thermal_conductivity": {"method": "Calculated by the harmonic theory of Allen and Feldman, in r²SCAN+rVV10 without spin, by our plane-wave PAW DFT code. That relaxed the cell's atoms again at its volume, to 0.003 eV/Å, and found its force constants by perturbation theory, at 500 eV and Γ. They were interpolated to 4×4×4 wavevectors, with the long-ranged forces of the Born charges. A mode's diffusivity sums its couplings to the others by the heat flux, and we gave that sum's delta function a Gaussian's standard deviation of 1.3 meV, which is four spacings of the lower half of the modes. The modes have Bose–Einstein statistics, and the structure is frozen at every temperature. Anharmonicity, the long free paths of sound waves, any electrons' heat and a film's interfaces are left out.", "known_error": "It usually reads low, and it failed its check on films. For about 55 bulk oxide glasses at room temperature, it gave a median 0.8 of the measured value, and 0.65 to 1.1 for eight in ten. About a quarter of those were measured as diffusivities, which we multiplied by our own heat capacities. For 19 oxide and nitride films the median was 0.8 too, but that range was 0.5 to 1.6, and it predicted the changes between one laboratory's films no better than assuming none. In–Zn and In–Ga–Zn oxides read 0.45 to 0.75, and no oxide of Hf or Zr could be checked. Other temperatures are nearly unchecked, and the cold values can be much lower still, as Si₃N₄'s was at 100 K.", "cautions": ["Some of these results are doubtful; see the notes after them."], "at_300_k_w_per_m_k": 0.669, "along_x_y_and_z_at_300_k_w_per_m_k": [0.688, 0.599, 0.719], "by_temperature_w_per_m_k": {"100 K": 0.36, "150 K": 0.483, "200 K": 0.567, "250 K": 0.626, "300 K": 0.669, "400 K": 0.726, "500 K": 0.761, "600 K": 0.783}, "notes_on_the_results": {"cautions": ["In this cell, some interpolated modes away from Γ are imaginary, and are left out."]}}, "dielectric_response": {"method": "Perturbation theory in r²SCAN+rVV10 by our DFT code, on a shifted 2×2×2 mesh, with the ions' part from the harmonic modes at Γ. One soft mode can dominate that part in a cell.", "known_error": "These weren't themselves checked against measurements. In 356 oxide cells both constants were a median 2% above those of a method in VASP, whose static constant erred by about 25% against measured oxides. That one was 1.6 to 1.8 times too high for five of nine films with much La or Zr, and only 0.4 to 0.6 of the four highest measured constants, those of Nb₂O₅, SrTa₂O₆, LaLuO₃ and a bismuth borate.", "electronic_dielectric_constant": 2.99, "static_dielectric_constant": 13.5, "mean_born_charges_e": {"Al": 2.67, "La": 3.95, "O": -1.94, "Si": 3.2}}, "run_times": ["r²SCAN+rVV10 relaxation, perturbation theory with a field and Allen–Feldman sums in our DFT code (99 atoms): 565 s on 16 vCPUs (AMD EPYC)."]}